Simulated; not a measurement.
{"formula": "TaRuP", "space_group": "Pnma", "property": "relaxed structure and formation energy", "method": {"name": "r²SCAN", "program": "dft", "known_error": "On compounds other than oxides and halides in our tests, it missed measured formation enthalpies by 0.06 eV per atom and volumes by 1.6% on average. Its competing phases and elements may have used any of our builds. Put on one zero, their energies agreed within 0.13 meV per atom in nine of ten, but about one magnetic run in fifty ended in another state."}, "notes": ["A learned potential took the relaxation's first steps, and DFT finished it. No distortion of lower symmetry was looked for, except any that an order of spins or orbitals brings, so the crystal may be unstable against one.", "The values with spin–orbit coupling rest on a further run, with no atom moved. All the others leave it out.", "The hull is built from a list of measured and predicted phases of these elements, in the same method. Most of those were relaxed by a learned potential and then loosely by DFT, which in a few left the potential's cell as it was.", "In our tests the cohesive energies of 22 transition metals missed by 0.4 eV per atom on average, and a compound carries its elements' errors in proportion.", "The states at the Fermi level are averaged over about 0.1 eV.", "The formation energy is relative to bcc Ta, hcp Ru and black P (measured enthalpies usually start from red P or else from white P, which lies higher).", "Our list of phases has no other structure of this formula, so none was compared."], "structure": {"cell": {"a": 6.301, "b": 3.71, "c": 7.162}, "sites": [["Ta", "4c", 0.0244, 0.25, 0.1718], ["Ru", "4c", 0.1451, 0.25, 0.5636], ["P", "4c", 0.2677, 0.25, 0.8753]], "relaxed_in": "r²SCAN", "before_relaxation": {"source": "a calculated one from the Materials Project", "space_group": "Pnma", "cell": {"a": 6.305, "b": 3.715, "c": 7.163}, "sites": [["Ta", "4c", 0.0243, 0.25, 0.1718], ["Ru", "4c", 0.1453, 0.25, 0.5636], ["P", "4c", 0.268, 0.25, 0.8752]]}}, "values": {"formation_energy_eV_per_atom": -0.846, "energy_above_hull_meV_per_atom": 0, "cohesive_energy_eV_per_atom": 6.72, "band_gap_eV": 0.0, "states_at_fermi_level_per_eV_per_atom": 0.2, "unenhanced_sommerfeld_coefficient_mJ_per_K2_per_mol_of_atoms": 0.47, "density_g_per_cm3": 12.42, "volume_Å3_per_atom": 13.95, "magnetic_order": "none", "formation_energy_with_spin_orbit_eV_per_atom": -0.842, "band_gap_with_spin_orbit_eV": 0.0, "states_at_fermi_level_with_spin_orbit_per_eV_per_atom": 0.21, "dimensions_of_bonding": 3, "is_polar": false, "nearest_neighbours_Å": {"Ru–P": 2.36, "Ta–P": 2.62}, "neighbours": {"Ta": "5 P (1 at 2.62, 2 at 2.64 and 2 at 2.70 Å), 6 Ru at 2.86 to 2.92 Å and 4 Ta (2 at 3.10 and 2 at 3.34 Å) [1 more P at 3.62 Å]", "Ru": "4 P (3 at 2.36 and 1 at 2.42 Å), 2 Ru at 2.76 Å and 6 Ta at 2.86 to 2.92 Å [RuP₄ tetrahedron, angles 99 to 118°]", "P": "4 Ru (3 at 2.36 and 1 at 2.42 Å) and 5 Ta (1 at 2.62, 2 at 2.64 and 2 at 2.70 Å)"}, "lowest_mixture_of_other_formulas": [{"formula": "TaRu2P", "space_group": "Pnma", "share_of_atoms": 0.667, "formation_energy_eV_per_atom": -0.668, "structure_is_by_analogy": true}, {"formula": "TaP", "space_group": "I4_1md", "share_of_atoms": 0.333, "formation_energy_eV_per_atom": -1.028, "structure_is_from": "the Materials Project"}], "energy_above_that_mixture_meV_per_atom": -58}, "notes_on_the_results": {"notes": ["Through its 5 P, Ta shares edges with 6 Ta and 6 Ru, and corners with 8 Ta (Ta–P–Ta 136 to 139°) and 8 Ru. Through its 4 P, Ru shares edges with 6 Ta and 2 Ru, and corners with 8 Ta and 8 Ru (Ru–P–Ru 104 to 128°).", "The relaxed crystal is itself among the listed phases, one from the Materials Project, and the Materials Project or the COD lists a sample in its space group.", "No lower state came from starting with parallel spins.", "It has no gap, as the valence and conduction bands overlap, by at least 0.46 eV.", "With spin–orbit coupling it has no gap, as the valence and conduction bands overlap by at least 0.40 eV. Without it there is none, as they overlap by at least 0.46 eV. The two overlaps come from different k-points, so a change in them needn't all be the coupling's."]}, "run_times": {"relaxation_and_ground_state": ["r²SCAN single point, 5 runs (12 atoms): from 10 s (48 k-points, spin-polarised) to 22 s (540 k-points) on 4 vCPUs (AMD EPYC), summing to 75 s.", "r²SCAN relaxation (12 atoms, 224 k-points, 6 steps): 9 s on 16 vCPUs (AMD EPYC).", "r²SCAN single point with band energies, 3 runs (12 atoms, 270 k-points): from 7 s (bands at 61 k-points) to 23 s (bands at 743 k-points) on 16 vCPUs (AMD EPYC), summing to 41 s.", "r²SCAN single point with band energies (12 atoms, 270 k-points, bands at 32 k-points): 14 s on 4 vCPUs (AMD EPYC).", "r²SCAN single point with density of states (12 atoms, 108 k-points, 864-point k-mesh for the density of states): 8 s on 16 vCPUs (AMD EPYC).", "r²SCAN+SOC single point with density of states (12 atoms, 108 k-points, 864-point k-mesh for the density of states): 21 s on 16 vCPUs (AMD EPYC).", "r²SCAN+SOC single point with band energies (12 atoms, 108 k-points, bands at 16 k-points): 12 s on 16 vCPUs (AMD EPYC).", "Together these used 30 vCPU-minutes."]}}